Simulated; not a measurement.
{"formula": "PtCu3", "space_group": "Pm-3m", "property": "surface energy and work function", "of": {"face": "(1 1 0)", "termination": "half a plane of PtCu, with 2 Cu at 1.30 Å beneath it as cut"}, "method": {"name": "r²SCAN on a slab", "program": "dft", "known_error": "In our r²SCAN tests, work functions were 0.2 eV too low on average and up to 0.7 (37 faces of 16 crystals), and five elements' mean surface energies within 21% of measurement; compounds' are untested."}, "notes": ["The surface stress is rough: in our test on one face of a metal, it went from 0.8 to 1.9 N/m with the mesh and the thickness.", "The cut leaves half of one plane on each side, and a face that ends in a whole plane can have very different values.", "The cut breaks 31.3 Cu–Cu (2.61 Å) and 31.3 Pt–Cu (2.61 Å) bonds per nm², for the two new faces together.", "The slab is bare and stoichiometric. A learned potential (PET-OMat) chose its cut and starting positions, from which r²SCAN relaxed it. A reconstruction may have been missed, and no other thickness was tried.", "The values leave out spin–orbit coupling."], "values": {"surface_energy_J_per_m2": 1.88, "work_function_eV": 4.71, "tensile_surface_stress_averaged_over_directions_N_per_m": 1.7, "outer_atoms_move_out_from_slab_middle_A": {"Pt": -0.15, "Cu": -0.16}}, "structure": {"cell": {"a": 3.684}, "sites": [["Pt", "1a", 0, 0, 0], ["Cu", "3c", 0, 0.5, 0.5]], "relaxed_in": "r²SCAN", "starting_structure": "a calculated one from the Materials Project", "slab": {"atoms": 48, "thickness_A": 15.6, "surface_cell": {"a": 5.21, "b": 7.37, "gamma": 90.0}}}, "ground_state": {"method": "r²SCAN", "program": "dft", "energy_above_hull_meV_per_atom": 0, "magnetic_order": "none"}, "notes_on_the_results": {"notes": ["Another cut of this face gives 1.92 J/m², as the mean of its two sides."]}, "run_times": {"this_property": ["The learned potential PET-OMat, first guess at the structure, which DFT may not use (4 atoms): 12 s on 4 vCPUs (AMD EPYC).", "The learned potential PET-OMat, screening and relaxations of candidate slabs, 3 runs (at most 112 atoms): from 24 s (1 face) to 61 s (8 faces) on 16 vCPUs, summing to 1.9 min.", "r²SCAN relaxation in a fixed cell, 4 runs (cell with vacuum): from 31 s (28 atoms, 49 k-points, 3 steps) to 9.0 min (48 atoms, 35 k-points, 3 steps) on 16 vCPUs (AMD EPYC), summing to 13 min.", "r²SCAN single point, 3 runs (cell with vacuum): from 24 s (28 atoms, 121 k-points) to 7.5 min (48 atoms, 88 k-points) on 16 vCPUs (AMD EPYC), summing to 9.0 min.", "r²SCAN single point, 5 runs: from 23 s (4 atoms, 4,050 k-points) to 2.6 min (8 atoms, 2,200 k-points) on 4 vCPUs (Intel Xeon), summing to 7.9 min.", "Together these used 6.8 vCPU-hours.", "These runs were for 4 cuts of its faces together."]}}